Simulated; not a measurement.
{"formula": "SrYAu2Ge2", "space_group": "P-3m1", "property": "Bader charges", "method": {"name": "r²SCAN, with Bader's analysis of the density", "program": "our DFT code", "known_error": "In our tests on over 100 crystals, our DFT code's and VASP's mean charges of an element differed by 0.01 e in the median, and by about 0.3 e at most, in perchlorates, where our DFT code's match a calculation with all the electrons."}, "notes": ["A Bader charge is not an oxidation state: in a salt it's usually smaller, and in an alloy it also counts how the atoms share the space.", "Our own script averages the atoms' charges, and gives any maximum of the density on a bond between two like atoms of a non-metal or metalloid to those atoms.", "Electrons between the atoms, as in an electride, count as an atom's unless the density has a maximum there.", "The values leave out spin–orbit coupling."], "values": {"mean_charges_e": {"Sr": 1.45, "Y": 1.84, "Au": -1.12, "Ge": -0.52}, "mean_basin_volumes_Å3": {"Sr": 19.6, "Y": 15.7, "Au": 28.1, "Ge": 24.2}}, "structure": {"cell": {"a": 4.386, "c": 8.405}, "sites": [["Sr", "1a", 0, 0, 0], ["Y", "1b", 0, 0, 0.5], ["Au", "2d", "1/3", "2/3", 0.2745], ["Ge", "2d", "1/3", "2/3", 0.7298]], "relaxed_in": "r²SCAN", "starting_structure": "a calculated one from the Alexandria database"}, "ground_state": {"method": "r²SCAN", "program": "our DFT code", "energy_above_hull_meV_per_atom": 8, "magnetic_order": "none"}, "run_times": {"this_property": ["Our DFT code, r²SCAN single point with Bader charges (6 atoms, 726 k-points): 15 s on 4 vCPUs (AMD EPYC)."]}}